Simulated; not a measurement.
{"formula": "CsLi6NbO6", "space_group": "R-3m", "property": "refractive index and optical absorption", "method": {"name": "r²SCAN by independent particles, moved to HSE06's gap, without excitons, local fields, phonons or spin–orbit coupling", "program": "dft", "known_error": "In our tests on 54 crystals with direct gaps over 1.2 eV, it missed the refractive index measured below the gap by 3% on average, while Abbe numbers were about a quarter too high, and absorption near the edge was often only half the measured."}, "notes": ["The onsets share the error of HSE06's gap. In our tests on 35 oxides of early transition metals to which it gave over 4 eV, HSE06's gap was always wider than the measured one, mostly an edge of absorption, by 1.0 eV on average.", "The remaining notes are on the crystal's structure and ground state.", "In a wide-gap oxide of Ti, V, Nb, Ta, Mo or W, the gap in r²SCAN is typically 0 to 15% below the measured edge of absorption, by our tests."], "structure": {"cell": {"a": 8.328, "c": 7.351}, "sites": [["Cs", "3a", 0, 0, 0], ["Li", "18g", 0.3414, 0, 0.5], ["Nb", "3b", 0, 0, 0.5], ["O", "18h", 0.1177, 0.8823, 0.6499]], "relaxed_in": "r²SCAN", "starting_structure": "a calculated one, made by putting other elements into a structure from the Materials Project or the Crystallography Open Database and relaxing it with the learned potential PET-OMat"}, "values": {"refractive_index_at_long_wavelengths": 1.89, "electronic_permittivity": 3.57, "refractive_index_at_589_nm": 1.93, "refractive_index_at_589_nm_by_polarisation": {"across c": 1.94, "along c": 1.9}, "birefringence_at_long_wavelengths": 0.044, "birefringence_at_589_nm": 0.047, "abbe_number": 35, "onset_of_direct_absorption_at_1_per_μm_eV": 5.61, "onset_above_band_gap_eV": 0.37, "onset_of_direct_absorption_at_10_per_μm_eV": 5.71, "direct_absorption_at_589_nm_per_μm": 0, "efficiency_of_an_ideal_solar_cell_0.5_μm_thick_by_direct_absorption_percent": 0.0}, "ground_state": {"method": "r²SCAN", "program": "dft", "energy_above_hull_meV_per_atom": 24, "magnetic_order": "none"}, "notes_on_the_results": {"notes": ["Every transition is moved up by 1.12 eV, which makes the least direct gap 5.47 eV, as in HSE06. The band gap in HSE06 is 5.24 eV, and without phonons nothing is absorbed between the two.", "The transition across r²SCAN's least direct gap, at Γ, is forbidden or nearly so: its Kane energy 2|p|²/m is under 0.01 eV. The first transition at that point whose mean Kane energy is 1 eV or more lies 0.22 eV higher.", "The polarisations' onsets lie close together: their spread, from where one reaches 1 per μm to where all do, is 0.05 eV.", "Up to 12 eV, the mean ε₂, smoothed by 0.1 eV, has peaks of 5.2 at 6.4 eV and 6.5 at 9.5 eV."]}, "run_times": {"this_property": ["HSE06 single point with band energies (14 atoms, 54 k-points, bands at 3 k-points): 21 s on 16 vCPUs (Intel Xeon).", "r²SCAN single point with independent-particle optics (14 atoms, 128 k-points, 79 bands, k·p interpolation between the k-points): 72 s on 4 vCPUs (Intel Xeon).", "r²SCAN single point with independent-particle optics (14 atoms, 128 k-points, 1 k-point for the optics, 28 empty bands): 9 s on 4 vCPUs (Intel Xeon).", "Together these used 11 vCPU-minutes."]}}